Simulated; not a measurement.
{"material": "amorphous InPO₄ on GaN", "family": "amorphous insulators on GaN and silicon carbide", "design": {"channel": "GaN", "host": "P", "guest": "In", "share": 0.5, "nitrogen": 0}, "what": "one cell of amorphous InPO₄", "formula": "In19O76P19", "method": "Quenched from the melt with the learned potential PET-MAD, which also gave the vibrations, and relaxed with its cell in r²SCAN (our DFT code). The gap with vibrations is from one snapshot, so its difference from the gap at rest is noisy. A gap is at Γ. It passes over one filled level for every 20 anions, and up to as many empty ones that are spread over fewer than ten atoms. The optical permittivity is from r²SCAN in VASP.", "check_against_measurements": {"summary": "Barriers for holes were compared with 18 photoemission values from three groups, mostly of simple oxides on GaN. A change of insulator within one group's values was 0.63 eV off, against 1.03 eV for predicting no change, but among the metal oxides alone it was hardly better than predicting no change. Barriers for electrons failed the same check (1.6 eV off, no better than no change), and oxynitrides, the interface's own dipole and the other properties are unchecked.", "properties": {"barrier for holes": {"bar": "missed, with an error in a change of 0.63 eV, where 0.5 was allowed and predicting no change gives 1.03", "least_change_taken_as_resolved": "0.65 eV"}}, "failed": {"barrier for electrons": "an error in a change of 1.63 eV, against a bar of 0.50 and 1.60 for predicting no change"}}, "known_limit": "Against 12 measured cases on GaN and SiC, ten of this method's conduction edges were within about 0.8 eV, as often high as low. MgO's was about 3 eV too low, and that of an oxide of Al and Ti 1.5 eV too high. So a change in the barrier for electrons between insulators was no better than predicting none.", "caveats": ["By our own rule, a cell is partly crystallised if its cations' strongest Bragg peak is over half a perfect crystal's. Glassy ones have 0.15 to 0.4 of it, and some lie between.", "The hybrid's gaps of these glasses can miss those of real films by about 2 eV either way. Silica's is 9.9 eV against a measured 8.9 (Afanas'ev and Stesmans, 2000), and MgO's barriers on GaN are 2.3 eV for holes and 0.1 for electrons, against a measured 1.2 and 2.8 (Supardan and colleagues, 2019)."], "quench_ps": 14.1, "partly_crystallised": false, "density_g_cm3": 4.054, "optical_permittivity_zz": 2.744, "gap_ev": {"r2scan": 3.052, "hse06": 4.206, "dielectric_dependent_pbe0": 6.14, "dielectric_dependent_pbe0_with_vibrations": 5.91}, "cations": {"In": {"anions_around": 5.316, "median_bond_angstrom": 2.134}, "P": {"anions_around": 4.0, "median_bond_angstrom": 1.528}}, "largest_force_left_ev_angstrom": 0.056, "structure_from_learned_potential": {"lattice_angstrom": [[11.92, 0.0, 0.0], [0.0, 11.92, 0.0], [0.0, 0.0, 11.92]], "sites_fractional": [["O", 0.7383, 0.2033, 0.6062], ["In", 0.0201, 0.9859, 0.9797], ["O", 0.4644, 0.118, 0.4293], ["O", 0.709, 0.9814, 0.5205], ["In", 0.8271, 0.8788, 0.6079], ["O", 0.3526, 0.1441, 0.7212], ["O", 0.3597, 0.1806, 0.0414], ["O", 0.0217, 0.9584, 0.8078], ["P", 0.4109, 0.5539, 0.3444], ["O", 0.7138, 0.619, 0.2586], ["O", 0.0219, 0.7928, 0.9283], ["In", 0.2649, 0.8299, 0.7031], ["O", 0.5412, 0.0045, 0.1797], ["P", 0.637, 0.2494, 0.2837], ["O", 0.3818, 0.4896, 0.7494], ["O", 0.7085, 0.1461, 0.2752], ["In", 0.4955, 0.0703, 0.0253], ["P", 0.3327, 0.5858, 0.8295], ["O", 0.6847, 0.8822, 0.2763], ["P", 0.3389, 0.3102, 0.0237], ["O", 0.1, 0.121, 0.6211], ["O", 0.9836, 0.462, 0.2906], ["O", 0.1725, 0.9594, 0.0716], ["O", 0.2347, 0.3268, 0.5246], ["O", 0.9786, 0.2027, 0.4303], ["P", 0.0188, 0.1091, 0.3552], ["O", 0.3479, 0.5859, 0.2387], ["O", 0.6225, 0.2918, 0.4055], ["P", 0.8038, 0.6347, 0.5156], ["O", 0.8982, 0.585, 0.4335], ["O", 0.0864, 0.1478, 0.9929], ["P", 0.7474, 0.6187, 0.1374], ["O", 0.6902, 0.5769, 0.4928], ["O", 0.6481, 0.6079, 0.0573], ["O", 0.4083, 0.9356, 0.6914], ["O", 0.4437, 0.659, 0.4146], ["O", 0.3236, 0.1175, 0.2663], ["In", 0.7645, 0.0077, 0.3638], ["P", 0.2674, 0.896, 0.9993], ["O", 0.0267, 0.3942, 0.0017], ["O", 0.4758, 0.8581, 0.4595], ["P", 0.0162, 0.8289, 0.8017], ["P", 0.27, 0.3682, 0.4103], ["O", 0.3558, 0.6981, 0.7744], ["In", 0.1078, 0.4449, 0.1706], ["In", 0.3182, 0.3214, 0.7026], ["O", 0.6843, 0.8118, 0.6895], ["O", 0.3745, 0.2965, 0.3711], ["O", 0.3979, 0.5787, 0.9411], ["O", 0.5464, 0.0746, 0.6626], ["O", 0.9037, 0.7988, 0.7471], ["In", 0.0453, 0.2806, 0.5854], ["O", 0.3116, 0.7517, 0.5462], ["O", 0.6731, 0.3481, 0.2144], ["P", 0.7825, 0.2808, 0.696], ["In", 0.8675, 0.4493, 0.9674], ["O", 0.1777, 0.9306, 0.588], ["O", 0.9264, 0.0273, 0.3179], ["O", 0.8277, 0.3907, 0.4114], ["In", 0.5485, 0.4984, 0.9668], ["In", 0.5638, 0.4562, 0.7048], ["O", 0.1261, 0.5954, 0.1028], ["In", 0.7693, 0.6722, 0.7862], ["P", 0.936, 0.4579, 0.408], ["O", 0.5111, 0.4832, 0.3251], ["O", 0.5187, 0.7898, 0.1873], ["O", 0.5523, 0.3296, 0.8503], ["O", 0.3765, 0.9394, 0.0504], ["O", 0.1085, 0.0375, 0.425], ["O", 0.6615, 0.8884, 0.0662], ["O", 0.2482, 0.9134, 0.8765], ["O", 0.0779, 0.1502, 0.2495], ["P", 0.4403, 0.0541, 0.7389], ["In", 0.0738, 0.62, 0.945], ["O", 0.2357, 0.3228, 0.1046], ["O", 0.6261, 0.5673, 0.8184], ["O", 0.3107, 0.8058, 0.3386], ["O", 0.3264, 0.4883, 0.4264], ["O", 0.7121, 0.3734, 0.9683], ["P", 0.6539, 0.2739, 0.9066], ["O", 0.7392, 0.2259, 0.8172], ["In", 0.5706, 0.2052, 0.5496], ["In", 0.5695, 0.8975, 0.5985], ["O", 0.2077, 0.561, 0.8463], ["In", 0.1116, 0.288, 0.8929], ["O", 0.8379, 0.6117, 0.6357], ["In", 0.6853, 0.4726, 0.3509], ["O", 0.7314, 0.3969, 0.6909], ["O", 0.5106, 0.2141, 0.2444], ["O", 0.7596, 0.7949, 0.9148], ["O", 0.1461, 0.3211, 0.7304], ["P", 0.3781, 0.7774, 0.4437], ["O", 0.2602, 0.771, 0.0351], ["O", 0.9103, 0.5841, 0.8744], ["P", 0.5966, 0.89, 0.1858], ["O", 0.8062, 0.758, 0.4826], ["O", 0.1856, 0.3715, 0.3194], ["O", 0.1075, 0.7655, 0.7406], ["O", 0.8043, 0.7413, 0.1156], ["P", 0.4144, 0.1763, 0.3289], ["O", 0.9669, 0.9672, 0.5611], ["O", 0.9088, 0.2807, 0.7078], ["In", 0.3492, 0.7502, 0.1784], ["O", 0.6277, 0.1816, 0.9884], ["O", 0.0176, 0.4287, 0.5014], ["In", 0.2024, 0.1334, 0.1327], ["O", 0.8654, 0.9313, 0.0457], ["O", 0.4773, 0.336, 0.6173], ["O", 0.441, 0.3783, 0.0531], ["P", 0.0871, 0.0113, 0.5579], ["O", 0.8395, 0.5344, 0.1148], ["O", 0.4822, 0.0415, 0.8574], ["P", 0.7795, 0.8385, 0.0289], ["O", 0.2929, 0.3242, 0.9037]]}, "structure_after_r2scan": {"lattice_angstrom": [[11.538, -0.415, -0.314], [-0.415, 12.201, 0.069], [-0.314, 0.069, 11.62]], "sites_fractional": [["O", 0.7283, 0.3307, 0.6579], ["In", 0.9944, 0.0112, 0.9819], ["O", 0.4419, 0.1196, 0.4556], ["O", 0.6923, 0.9772, 0.5025], ["In", 0.8122, 0.8753, 0.5864], ["O", 0.3891, 0.1617, 0.712], ["O", 0.3668, 0.1885, 0.0482], ["O", 0.0167, 0.9756, 0.8055], ["P", 0.4054, 0.5431, 0.3558], ["O", 0.6895, 0.6211, 0.223], ["O", 0.9912, 0.8262, 0.9439], ["In", 0.2613, 0.8347, 0.706], ["O", 0.5579, 0.9856, 0.1903], ["P", 0.6365, 0.2437, 0.2968], ["O", 0.3785, 0.4975, 0.775], ["O", 0.7199, 0.1588, 0.2739], ["In", 0.4978, 0.0758, 0.0404], ["P", 0.3253, 0.5937, 0.8404], ["O", 0.6697, 0.8419, 0.2771], ["P", 0.3484, 0.313, 0.0239], ["O", 0.1288, 0.1043, 0.6061], ["O", 0.0412, 0.5072, 0.3126], ["O", 0.1675, 0.9844, 0.0491], ["O", 0.2394, 0.2986, 0.5238], ["O", 0.9803, 0.1798, 0.4083], ["P", 0.0013, 0.0797, 0.3388], ["O", 0.3416, 0.5551, 0.2396], ["O", 0.6361, 0.2776, 0.4234], ["P", 0.8231, 0.6178, 0.5288], ["O", 0.9272, 0.5759, 0.465], ["O", 0.0682, 0.1706, 0.9864], ["P", 0.7549, 0.6241, 0.113], ["O", 0.7088, 0.5439, 0.4915], ["O", 0.6748, 0.6005, 0.0064], ["O", 0.4099, 0.9523, 0.681], ["O", 0.4257, 0.6518, 0.4236], ["O", 0.3026, 0.111, 0.2752], ["In", 0.7238, 0.0003, 0.3341], ["P", 0.2599, 0.9192, 0.9877], ["O", 0.0417, 0.4092, 0.0193], ["O", 0.4528, 0.855, 0.4383], ["P", 0.004, 0.8503, 0.8129], ["P", 0.2675, 0.3475, 0.409], ["O", 0.3446, 0.7024, 0.7764], ["In", 0.1353, 0.4578, 0.1736], ["In", 0.325, 0.3308, 0.7104], ["O", 0.6678, 0.7996, 0.6652], ["O", 0.3784, 0.2933, 0.3646], ["O", 0.4, 0.5999, 0.9562], ["O", 0.5755, 0.0817, 0.6723], ["O", 0.8989, 0.8083, 0.7352], ["In", 0.0459, 0.2481, 0.5748], ["O", 0.2978, 0.7505, 0.5473], ["O", 0.6463, 0.3432, 0.2197], ["P", 0.8241, 0.2846, 0.7401], ["In", 0.8845, 0.4681, 0.9665], ["O", 0.1479, 0.9021, 0.5851], ["O", 0.8971, 0.9976, 0.3173], ["O", 0.8472, 0.4102, 0.3558], ["In", 0.5359, 0.4971, 0.9234], ["In", 0.6277, 0.4716, 0.6428], ["O", 0.1537, 0.6139, 0.1064], ["In", 0.7668, 0.6873, 0.7945], ["P", 0.9616, 0.4644, 0.4042], ["O", 0.5152, 0.487, 0.3586], ["O", 0.4747, 0.7777, 0.1797], ["O", 0.5765, 0.3297, 0.8606], ["O", 0.3731, 0.9498, 0.0554], ["O", 0.0965, 0.0135, 0.4117], ["O", 0.632, 0.8551, 0.06], ["O", 0.2589, 0.9406, 0.8601], ["O", 0.0493, 0.1054, 0.2209], ["P", 0.46, 0.0633, 0.7404], ["In", 0.0875, 0.6681, 0.9453], ["O", 0.2505, 0.3296, 0.1082], ["O", 0.6349, 0.5598, 0.7866], ["O", 0.2759, 0.7676, 0.3262], ["O", 0.3174, 0.4698, 0.4325], ["O", 0.748, 0.3601, 0.9977], ["P", 0.6728, 0.2743, 0.9297], ["O", 0.7522, 0.2186, 0.8375], ["In", 0.5566, 0.2206, 0.5727], ["In", 0.5524, 0.9003, 0.5864], ["O", 0.1963, 0.5641, 0.8598], ["In", 0.0946, 0.3146, 0.887], ["O", 0.8334, 0.5956, 0.6568], ["In", 0.6905, 0.4801, 0.3198], ["O", 0.9045, 0.3704, 0.806], ["O", 0.5078, 0.1853, 0.2616], ["O", 0.7448, 0.821, 0.8987], ["O", 0.1441, 0.3148, 0.7222], ["P", 0.354, 0.7649, 0.4349], ["O", 0.2325, 0.7948, 0.0128], ["O", 0.9145, 0.6163, 0.8911], ["P", 0.576, 0.8609, 0.1841], ["O", 0.818, 0.7341, 0.4867], ["O", 0.1758, 0.3402, 0.3138], ["O", 0.1032, 0.7778, 0.7838], ["O", 0.8085, 0.7497, 0.099], ["P", 0.4018, 0.1681, 0.3423], ["O", 0.9507, 0.9814, 0.5599], ["O", 0.8932, 0.2071, 0.6771], ["In", 0.3023, 0.7105, 0.1586], ["O", 0.6383, 0.1813, 0.0103], ["O", 0.0176, 0.4008, 0.5018], ["In", 0.1921, 0.1496, 0.1285], ["O", 0.834, 0.9526, 0.0519], ["O", 0.4836, 0.3622, 0.6159], ["O", 0.4558, 0.3882, 0.0458], ["P", 0.0814, 0.9986, 0.5492], ["O", 0.8558, 0.5518, 0.1236], ["O", 0.4925, 0.043, 0.8646], ["P", 0.7611, 0.8472, 0.0231], ["O", 0.2921, 0.3205, 0.9013]]}, "run_times": ["r²SCAN and HSE06 on the channel's crystal in our DFT code (4 atoms): 11 s on 16 vCPUs (Intel Xeon).", "melt, quench and vibrations of the glass with PET-MAD, 6 runs (114 atoms): 2,423 to 3,246 s each on 4 vCPUs (AMD EPYC).", "r²SCAN relaxation of the glass in our DFT code, 6 runs (114 atoms): 296 to 1,104 s each on 16 vCPUs (AMD EPYC, Intel Xeon).", "levels of the glass in our DFT code, once with HSE06 and twice with dielectric-dependent PBE0, 6 runs (114 atoms): 406 to 726 s each on 16 vCPUs (AMD EPYC, Intel Xeon).", "melt and quench of the insulator on the channel with PET-MAD, 10 runs (297 atoms): 1,198 to 2,196 s each on 16 vCPUs (AMD EPYC).", "r²SCAN relaxation of the stack in our DFT code, 10 runs (387 atoms): 437 to 771 s each on 16 vCPUs (AMD EPYC)."]}